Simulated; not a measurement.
{"property": "binding energies and charge levels of a defect pair", "host": "zircon, ZrSiO₄", "formula": "ZrSiO4", "space_group": "I4_1/amd", "defect": "F on a site of O next to a vacancy of Si", "symbol": "F_O–v_Si", "method": "The defects' values and the gaps are calculated by DFT, and not measured. The main ones are the hybrid HSE06's, with PBE0's and r²SCAN's beside them where those were obtained. The program is the DFT code (and for some runs version 0.2.0), a plane-wave PAW code, at 420 eV, with one mean-value k-point in each supercell. In every functional the cell is held at r²SCAN's lattice, and the host's sites and the distances between them are r²SCAN's. At each charge r²SCAN relaxed many starts in the small cell (sites, bonds made or broken, spins and random moves), and the best of those in the main cell. HSE06 then relaxed the best few at the charges that might be stable, with further starts where a carrier might settle on one atom. PBE0, whose gap is wider, relaxed HSE06's lowest states again. Charged cells have Kumagai and Oba's correction (Phys. Rev. B 89, 195205), by our own code, with the static permittivity. Band edges are the perfect crystal's in the same functional, a hybrid's from a coarse mesh plus r²SCAN's change to a fine one, and they aren't shifted to the measured gap. As a check of the size, r²SCAN's lowest structures were relaxed again in the large cell. There is no spin–orbit coupling, dispersion term or vibrational energy. Each run's spin is collinear and fixed. Open shells with no net spin were tried only on dangling bonds in a covalent crystal, or where some moments had turned over by themselves. Holes on separate anions were mostly tried only with parallel spins, so their net spin is undecided.", "known_error": "Against 60 measured levels of pairs, most of them in Si and none a deep one in an oxide, this method's HSE06 missed by 0.09 eV on average and by at most 0.42, so close levels or spins may be in the wrong order, and 14 of the 60 came out metastable or at or beyond a band's edge. Against 18 measured binding energies HSE06 missed by 0.21 eV on average and by at most 0.74, nearly always binding too strongly. Other functionals' values weren't checked against measurements. Levels in wide-gap oxides and nitrides are probably less sure, since they move with the share of exact exchange. The large cell moved about 95% of r²SCAN's levels and bindings by 0.09 eV or less, though it tends to move a layered host's further. Searching 61 defects again, with three times the random moves, found a lower state in HSE06 for 5 of them, by 0.2 to 0.5 eV, and at 7 of 183 stable charges.", "definitions": "The two parts are nearest neighbours of their kinds of site, and an interstitial lies beside its partner or on an atom beside it. A binding energy is the separate parts' energy less the pair's, so it's positive where they attract. At a fixed charge the parts share it in the cheapest way that their counted states allow, which may leave a hole (h⁺) or an electron (e⁻) to the crystal. At a given Fermi level each has its own stable charge, and electrons come and go at that level. A neutral defect is the lowest of its neutral state and its charged ones with their carriers given to the crystal, at the band's edge or self-trapped. Each charge has the lowest sites, shape and spin that were found for it, so a level may join states on unlike sites. Levels are thermodynamic. Stable charges, structures and unlabelled values are HSE06's. A level at or just beyond an edge is of a localised state, and may lie inside the real gap, above all where HSE06's is too narrow. Another functional's values are for the same charges, from its own valence band, and may lie outside its own gap. They're left out where no such state was obtained in it, or its lowest isn't counted. A state isn't counted if a carrier has over 30% of its weight spread on the far half of the atoms, so shallow, hydrogen-like levels are missing, and such a donor or acceptor shows as charged across the gap. Nor is one in which the host breaks down at an extreme charge, by joining its anions with more holes than the parts bring or by further atoms leaving their sites, though most that have a milder charge's shape do count, as do most pairs with v_O at +2. Such states weren't searched in full. A state's energy is its cell's less the perfect cell's, with its electrons exchanged at the valence band's top and no reservoir for its atoms. Its nearest atoms are in Å from its middle. An atom's moment is the spin in its share of the cell, which can be a neighbour's dangling bond's. A small v is a vacancy.", "notes_with_values_in_HSE06_unless_they_name_another_method": ["Some of these results are doubtful; see the notes after them."], "band_gap_eV": {"HSE06": 6.45, "PBE0": 7.23, "r2SCAN": 5.24}, "binding_energies": {"at_fixed_charge": [{"reaction": "F_O(+1) + v_Si(0) → F_O–v_Si(+1)", "binding_eV": {"HSE06": 2.0, "PBE0": 2.01, "r2SCAN": 2.01, "r2SCAN_in_the_large_cell": 2.02}}, {"reaction": "F_O(+1) + v_Si(-1) → F_O–v_Si(0)", "binding_eV": {"HSE06": 2.45, "PBE0": 2.45, "r2SCAN": 2.42, "r2SCAN_in_the_large_cell": 2.42}}, {"reaction": "F_O(+1) + v_Si(-4) → F_O–v_Si(-3)", "binding_eV": {"HSE06": 3.27, "PBE0": 3.28, "r2SCAN": 3.28, "r2SCAN_in_the_large_cell": 3.28}}], "by_fermi_level_in_HSE06": [{"fermi_level": "the valence band's top", "reaction": "F_O(+1) + v_Si(0) → F_O–v_Si(+1)", "doubt": "Undecided, since in HSE06 it would move by -2.2 eV with the rearranged states that aren't counted.", "binding_eV": {"HSE06": 2.0}}, {"fermi_level": "mid-gap", "reaction": "F_O(+1) + v_Si(-4) → F_O–v_Si(-3)", "binding_eV": {"HSE06": 3.27}}, {"fermi_level": "the host's own trapped electron's", "reaction": "F_O(-1) + v_Si(-4) → F_O–v_Si(-3) + 2 e⁻", "binding_eV": {"HSE06": 1.37}}], "between_neutral_defects_in_HSE06": {"binding_eV": {"HSE06": 5.95}, "with_their_carriers_in_the_crystal": []}, "further_apart_in_r2SCAN": {"charge": -3, "about": "Some pairings beyond nearest neighbours, on the nearest pair's kinds of site, each relaxed once at its spin, with no search. A negative energy means that it's bound more strongly.", "pairings": [{"sites_apart_Å": 3.32, "energy_above_the_nearest_pair_eV": {"r2SCAN": 2.21}}, {"sites_apart_Å": 3.56, "energy_above_the_nearest_pair_eV": {"r2SCAN": 2.27}}, {"sites_apart_Å": 4.01, "energy_above_the_nearest_pair_eV": {"r2SCAN": 1.68}}, {"sites_apart_Å": 4.36, "energy_above_the_nearest_pair_eV": {"r2SCAN": 2.36}}]}}, "stable_charges_in_HSE06": [1, 0, -3], "charge_transition_levels": [{"transition": "(+1/0)", "above_valence_band_eV": {"HSE06": 1.82, "PBE0": 2.21, "r2SCAN": 1.05, "r2SCAN_in_the_large_cell": 1.06}, "below_conduction_band_in_HSE06_eV": 4.63}, {"transition": "(0/-3)", "above_valence_band_eV": {"HSE06": 2.65, "PBE0": 3.04, "r2SCAN": 1.77, "r2SCAN_in_the_large_cell": 1.78}, "below_conduction_band_in_HSE06_eV": 3.8}], "levels_of_metastable_charges_between": [{"transition": "(0/-1)", "above_valence_band_eV": {"HSE06": 2.92, "r2SCAN": 2.04}, "below_conduction_band_in_HSE06_eV": 3.53}, {"transition": "(-1/-2)", "above_valence_band_eV": {"HSE06": 2.52, "r2SCAN": 1.55}, "below_conduction_band_in_HSE06_eV": 3.93}, {"transition": "(-2/-3)", "above_valence_band_eV": {"HSE06": 2.52, "r2SCAN": 1.72}, "below_conduction_band_in_HSE06_eV": 3.93}], "parts_alone": {"F_O": {"stable_charges_in_HSE06": [1, -1], "charge_transition_levels": [{"transition": "(+1/-1)", "above_valence_band_eV": {"HSE06": 5.41, "PBE0": 5.81, "r2SCAN": 4.61, "r2SCAN_in_the_large_cell": 4.61}, "below_conduction_band_in_HSE06_eV": 1.04}], "levels_of_metastable_charges_between": [{"transition": "(+1/0)", "above_valence_band_eV": {"HSE06": 5.78, "PBE0": 6.17, "r2SCAN": 4.99, "r2SCAN_in_the_large_cell": 4.99}, "below_conduction_band_in_HSE06_eV": 0.68}, {"transition": "(0/-1)", "above_valence_band_eV": {"HSE06": 5.05, "PBE0": 5.45, "r2SCAN": 4.23, "r2SCAN_in_the_large_cell": 4.23}, "below_conduction_band_in_HSE06_eV": 1.4}]}, "v_Si": {"stable_charges_in_HSE06": [0, -1, -4], "charge_transition_levels": [{"transition": "(0/-1)", "above_valence_band_eV": {"HSE06": 2.27, "PBE0": 2.66, "r2SCAN": 1.46, "r2SCAN_in_the_large_cell": 1.46}, "below_conduction_band_in_HSE06_eV": 4.18}, {"transition": "(-1/-4)", "above_valence_band_eV": {"HSE06": 2.93, "PBE0": 3.32, "r2SCAN": 2.06, "r2SCAN_in_the_large_cell": 2.06}, "below_conduction_band_in_HSE06_eV": 3.52}], "levels_of_metastable_charges_between": [{"transition": "(-1/-2)", "above_valence_band_eV": {"HSE06": 3.27, "PBE0": 3.66, "r2SCAN": 2.39, "r2SCAN_in_the_large_cell": 2.41}, "below_conduction_band_in_HSE06_eV": 3.19}, {"transition": "(-2/-3)", "above_valence_band_eV": {"HSE06": 2.75, "PBE0": 3.13, "r2SCAN": 1.81, "r2SCAN_in_the_large_cell": 1.8}, "below_conduction_band_in_HSE06_eV": 3.71}, {"transition": "(-3/-4)", "above_valence_band_eV": {"HSE06": 2.77, "PBE0": 3.17, "r2SCAN": 1.98, "r2SCAN_in_the_large_cell": 1.98}, "below_conduction_band_in_HSE06_eV": 3.68}]}}, "states": [{"method": "HSE06", "charge": 1, "stable_for_fermi_levels_eV": [0.0, 1.82], "net_spin_μB": 2, "structure": "One O lies 0.98 Å from a 4-fold site of Si, with 1 O at 1.18 Å. One F lies on a 3-fold site of O, with 2 Zr at 2.10 to 2.19 Å and 3 O at 2.39 to 2.48 Å. A 3-fold site of O is empty, 1.30 Å from the O and 2.93 Å from the F. Those two atoms are 2.48 Å apart. Its largest moments, in μB, are 1.08 on O and 0.80 on O.", "energy_eV": {"HSE06": 403.941}, "of_which_Kumagai_Oba_correction_eV": 0.027, "nearest_atoms": ["O 0.88 0.07 -0.12", "F -1.08 -0.65 1.23", "O 1.35 -0.55 0.77", "Zr -3.17 -0.65 1.48", "Zr 0.09 -0.65 3.08", "O 0.21 1.44 -3.25", "Zr 0.21 2.86 -1.53", "O -1.94 -0.63 3.45", "O 0.17 -1.87 -1.37", "Zr 0.20 -0.85 -3.06", "O 1.41 2.64 0.35", "O 0.22 -2.67 2.53", "O 0.22 1.39 2.51", "O 3.56 0.57 -0.44", "O -0.98 2.60 0.34", "O -1.88 -0.58 -2.61", "O 2.30 -0.58 -2.59", "O -3.09 -1.85 -0.44", "O -3.08 0.57 -0.43"], "next_state_found": {"method": "HSE06", "higher_by_eV": {"HSE06": 0.15}, "net_spin_μB": 2, "structure": "One F lies on a 3-fold site of O, with 2 Zr at 2.08 to 2.18 Å and 4 O at 2.38 to 2.68 Å. A 4-fold site of Si is empty, 1.77 Å from the F. Of the host's other atoms, these have drawn together: O–O from 2.44 to 1.29 Å. Its largest moments, in μB, are 0.86 on O, 0.51 on O and 0.51 on O."}}, {"method": "HSE06", "charge": 0, "stable_for_fermi_levels_eV": [1.82, 2.65], "net_spin_μB": 1, "structure": "One F lies on a 3-fold site of O, with 2 Zr at 2.04 to 2.24 Å and 2 O at 2.38 to 2.60 Å. A 4-fold site of Si is empty, 1.76 Å from the F. Of the host's other atoms, these have drawn together: O–O from 2.44 to 1.29 Å. Its largest moments, in μB, are 0.50 on O and 0.50 on O.", "energy_eV": {"HSE06": 405.761}, "of_which_Kumagai_Oba_correction_eV": 0, "nearest_atoms": ["F 0.66 0.00 0.58", "O -0.66 0.64 -1.63", "O -0.66 -0.65 -1.63", "O -1.93 -0.01 0.70", "Zr 2.66 0.00 0.95", "Zr -0.76 0.00 2.30", "O 1.44 -0.01 2.83", "O 2.63 -1.21 -1.00", "O 2.63 1.22 -1.00", "O -0.63 2.11 2.00", "O -0.63 -2.11 2.00"], "next_state_found": {"method": "HSE06", "higher_by_eV": {"HSE06": 0.06}, "net_spin_μB": 1, "structure": "One O lies between the sites, with 1 O at 1.30 Å. One F lies on a 3-fold site of O, with 2 Zr at 2.07 to 2.18 Å and 3 O at 2.38 to 2.54 Å. A 3-fold site of O is empty, 1.43 Å from the O and 2.93 Å from the F. A 4-fold site of Si is empty, 1.08 Å from the O and 1.79 Å from the F. The two empty sites are 1.62 Å apart. Those two atoms are 2.54 Å apart. Its largest moments, in μB, are 0.67 on O and 0.28 on O."}}, {"method": "HSE06", "charge": -1, "stable_for_fermi_levels_eV": null, "net_spin_μB": 0, "structure": "One F lies on a 3-fold site of O, with 2 Zr at 2.03 to 2.23 Å and 3 O at 2.38 to 2.62 Å. A 4-fold site of Si is empty, 1.77 Å from the F. Of the host's other atoms, these have drawn together: O–O from 2.44 to 1.43 Å.", "energy_eV": {"HSE06": 408.681}, "of_which_Kumagai_Oba_correction_eV": 0.236}, {"method": "HSE06", "charge": -2, "stable_for_fermi_levels_eV": null, "net_spin_μB": 1, "structure": "One F lies on a 3-fold site of O, with 2 Zr at 2.04 to 2.24 Å and 2 O at 2.40 to 2.59 Å. A 4-fold site of Si is empty, 1.74 Å from the F. Its largest moments, in μB, are 0.87 on O.", "energy_eV": {"HSE06": 411.201}, "of_which_Kumagai_Oba_correction_eV": 0.71}, {"method": "HSE06", "charge": -3, "stable_for_fermi_levels_eV": [2.65, 6.45], "net_spin_μB": 0, "structure": "One F lies on a 3-fold site of O, with 2 Zr at 2.03 to 2.23 Å and 2 O at 2.39 to 2.61 Å. A 4-fold site of Si is empty, 1.75 Å from the F.", "energy_eV": {"HSE06": 413.723}, "of_which_Kumagai_Oba_correction_eV": 1.4, "nearest_atoms": ["F 0.00 -0.66 -0.57", "O 1.32 0.65 1.75", "O -1.32 0.65 1.75", "O 0.00 1.94 -0.70", "Zr 0.00 -2.66 -0.96", "Zr 0.00 0.77 -2.28", "O 0.00 -1.43 -2.84", "Zr 0.00 0.66 3.25", "O -1.21 -2.67 0.97", "O 1.22 -2.67 0.97", "O -2.12 0.63 -2.01", "O 2.11 0.64 -2.01"], "next_state_found": {"method": "HSE06", "higher_by_eV": {"HSE06": 0.41}, "net_spin_μB": 0, "structure": "One Si lies between the sites, with 6 O at 1.79 to 1.85 Å. One F lies on a 3-fold site of O, with 2 Zr at 2.06 to 2.19 Å and 2 O at 2.40 to 2.56 Å. A 4-fold site of Si is empty, 1.84 Å from the Si and 5.32 Å from the F. A 4-fold site of Si is empty, 1.79 Å from the Si and 1.73 Å from the F. The two empty sites are 3.63 Å apart. Those two atoms are 3.49 Å apart."}}], "search": {"charges_tried": [-5, -4, -3, -2, -1, 0, 1, 2, 3], "r2SCAN_relaxations_in_the_small_cell": 604, "r2SCAN_relaxations_in_the_main_cell": 57, "HSE06_relaxations": 30}, "host_crystal": {"lattice": "relaxed in r²SCAN", "primitive_cell_Å": ["3.3118 3.3118 2.9941", "-3.3118 -3.3118 2.9941", "3.3118 -3.3118 -2.9941"], "atoms_Å": ["Zr 0.0000 -1.6559 0.7485", "Zr 3.3118 -1.6559 2.2456", "Si 3.3118 -1.6559 -0.7485", "Si 0.0000 -1.6559 3.7426", "O 3.3118 -2.8747 -1.8211", "O 0.0000 -0.4371 4.8152", "O 1.2188 -1.6559 2.6700", "O 2.0930 -1.6559 0.3241", "O 0.0000 -3.7489 1.1729", "O 3.3118 0.4371 1.8211", "O -1.2188 -1.6559 2.6700", "O 4.5306 -1.6559 0.3241"], "static_permittivity_in_r2SCAN_xx_yy_zz": [12.6, 12.6, 11.9], "supercells": {"small": {"atoms": 96, "nearest_image_Å": 11.1}, "main": {"atoms": 180, "nearest_image_Å": 13.8, "matrix": [[-3, -2, -2], [2, 0, -1], [0, -1, 2]], "k_point": [0.23, -0.23, -0.25]}, "large": {"atoms": 360, "nearest_image_Å": 16}}}, "notes_on_the_results": {"notes_with_values_in_HSE06_unless_they_name_another_method": ["F_O–v_Si(+1) is metastable: in r²SCAN the same atoms are 0.26 eV lower as another defect, which isn't counted and wasn't itself searched. There: One O lies 0.81 Å from a 4-fold site of Si, with 2 O at 1.40 to 1.50 Å. One F lies on a 3-fold site of O, with 2 Zr at 2.08 to 2.17 Å and 3 O at 2.40 to 2.53 Å. A 3-fold site of O is empty, 1.55 Å from the O and 2.87 Å from the F. Those two atoms are 2.53 Å apart.", "F_O–v_Si(+1) has more of the host's atoms off their sites than at -3, so its further carriers may be held by the rearranged host as much as by the defect.", "In r²SCAN, at some Fermi levels, the atoms of F_O–v_Si are lower as another defect of charge +2, which isn't counted. There: One O lies 0.57 Å from a 4-fold site of Si, with 2 O at 1.34 Å and 1 Zr at 2.81 Å. One F lies on a 3-fold site of O, with 2 Zr at 2.13 to 2.16 Å and 4 O at 2.35 to 2.71 Å. A 3-fold site of O is empty, 1.64 Å from the O and 2.48 Å from the F. Those two atoms are 2.35 Å apart. Its largest moments, in μB, are 0.41 on O, 0.27 on O and 0.27 on O.", "F_O–v_Si(+2) has a state in which atoms of the host have joined or left their sites to take the further holes, which isn't counted. It would lie under the less positive charges for a Fermi level below 1.94 eV.", "F_O–v_Si(+3) has a state in which atoms of the host have joined or left their sites to take the further holes, which isn't counted. It would lie under the less positive charges for a Fermi level below 0.88 eV.", "F_O(-1) has more of the host's atoms off their sites than at +1, so its further carriers may be held by the rearranged host as much as by the defect.", "v_Si(0) is metastable: in r²SCAN the same atoms are 0.11 eV lower as another defect, which isn't counted and wasn't itself searched. There: One O lies 0.87 Å from a 4-fold site of Si, with 2 O at 1.39 to 1.50 Å and 1 Zr at 2.87 Å. A 3-fold site of O is empty, 1.58 Å from the O.", "v_Si(0) has more of the host's atoms off their sites than at -4, so its further carriers may be held by the rearranged host as much as by the defect.", "v_Si(-1) has more of the host's atoms off their sites than at -4, so its further carriers may be held by the rearranged host as much as by the defect.", "In r²SCAN, at some Fermi levels, the atoms of v_Si are lower as another defect of charge +2, which isn't counted. There: One O lies 0.62 Å from a 4-fold site of Si, with 2 O at 1.34 Å and 1 Zr at 2.79 Å. A 3-fold site of O is empty, 1.65 Å from the O. Its largest moments, in μB, are 0.92 on O, 0.41 on O, 0.25 on O and 0.24 on O.", "v_Si(+1) has a state in which atoms of the host have joined or left their sites to take the further holes, which isn't counted. It would lie under the less positive charges for a Fermi level below 2.18 eV.", "v_Si(+2) has a state in which atoms of the host have joined or left their sites to take the further holes, which isn't counted. It would lie under the less positive charges for a Fermi level below 2.14 eV.", "In HSE06 the host traps an electron by itself, 0.09 eV from the band's edge, so a further one that a defect holds no more than 0.05 eV deeper isn't counted."]}, "run_times": ["search of many r²SCAN relaxations, four at a time, in the small cell, 15 runs (95 to 96 atoms): 853 to 4,874 s each on 16 vCPUs (AMD EPYC).", "r²SCAN relaxation, in the main cell, 62 runs: 53 to 502 s each on 8 vCPUs (AMD EPYC).", "HSE06 band edges, in the primitive cell (12 atoms): 13 s on 32 vCPUs (AMD EPYC).", "r²SCAN band edges, in the primitive cell, 2 runs (12 atoms): 6 to 14 s each on 32 vCPUs (AMD EPYC).", "HSE06 relaxation, in the main cell, 31 runs: 6 to 61 s each on one H100.", "r²SCAN relaxation, in the large cell, 4 runs: 5 to 12 s each on one H100.", "PBE0 relaxation, in the main cell, 4 runs: 6 to 9 s each on one H100.", "PBE0 band edges, in the primitive cell (12 atoms): 22 s on 32 vCPUs (AMD EPYC)."]}